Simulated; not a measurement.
{"material": "amorphous Ge₂₅Si₁₁Se₆₄", "nominal_atomic_percent": {"Ge": 25.0, "Se": 64.0, "Si": 11.0}, "how_its_cells_were_made": "A learned potential (a NEP) cooled 6 melts of about 100 atoms (starting temperature 1200 K) at 0.7 K/ps, under 0.3 GPa, and another, PET-MAD, annealed them. VASP, in r²SCAN+rVV10 without spin, then relaxed each glass's atoms and volume at 0 K. The melts were cooled under a load, which was chosen to bring six trial glasses near their measured densities. So fast a quench leaves more disorder than a real glass has, and the composition may really crystallise or unmix.", "cell": "Number 5 of 6. One cell's values scatter about the glass's.", "atoms_in_the_cell": {"Ge": 25, "Se": 64, "Si": 11}, "structure": {"method": "A learned potential's quench, last relaxed in r²SCAN+rVV10 by our DFT code.", "cubic_cell_side_angstrom": 14.759, "positions_angstrom": {"Ge": [[3.29, 12.95, 9.74], [11.26, 6.23, 7.79], [0.17, 10.85, 10.56], [13.91, 8.76, 12.73], [11.7, 10.41, 14.42], [12.28, 9.54, 9.24], [7.51, 3.82, 1.7], [11.51, 7.89, 2.71], [7.7, 8.94, 3.2], [3.82, 13.15, 6.72], [12.02, 13.44, 5.06], [6.62, 0.17, 5.39], [3.54, 14.65, 3.55], [1.88, 3.9, 9.01], [9.71, 1.26, 7.16], [6.08, 4.44, 13.68], [8.9, 4.41, 9.56], [8.89, 1.14, 11.21], [3.31, 5.37, 6.65], [12.4, 5.17, 4.83], [9.31, 11.12, 4.4], [9.48, 13.24, 13.49], [9.38, 7.94, 10.5], [11.48, 10.28, 3.53], [6.64, 14.38, 9.03]], "Se": [[2.19, 12.31, 14.38], [3.84, 4.79, 3.29], [7.55, 14.31, 14.34], [2.58, 3.45, 11.26], [13.39, 11.59, 8.86], [4.6, 8.85, 11.11], [9.6, 13.53, 7.8], [4.03, 0.09, 8.48], [5.92, 12.68, 5.79], [6.61, 1.41, 10.74], [0.33, 2.54, 4.3], [2.28, 5.98, 4.65], [13.01, 0.31, 6.55], [9.31, 8.15, 1.65], [12.55, 11.37, 1.61], [13.63, 11.13, 12.94], [8.65, 14.7, 4.19], [8.16, 5.31, 0.08], [3.0, 11.34, 8.05], [5.63, 7.79, 2.94], [1.44, 13.76, 10.98], [5.59, 6.04, 6.45], [4.95, 6.69, 14.11], [11.53, 8.55, 7.22], [0.07, 1.32, 13.07], [11.08, 14.55, 14.62], [14.5, 2.84, 9.33], [9.35, 5.02, 7.18], [9.24, 2.68, 12.99], [13.93, 5.84, 3.14], [3.94, 0.53, 13.62], [4.97, 1.57, 4.42], [10.27, 2.2, 9.52], [7.57, 4.52, 4.0], [12.56, 14.64, 3.07], [4.72, 12.39, 11.48], [10.57, 9.95, 10.8], [1.35, 8.32, 13.46], [1.83, 6.32, 12.19], [1.9, 0.57, 2.0], [13.29, 5.22, 7.05], [5.41, 3.09, 1.03], [12.08, 8.05, 14.05], [13.74, 4.54, 12.57], [1.29, 4.08, 0.82], [7.57, 11.31, 2.77], [2.05, 6.22, 8.5], [9.62, 13.62, 11.15], [7.97, 7.55, 12.34], [14.07, 8.26, 10.32], [8.43, 9.14, 5.45], [5.3, 5.51, 10.54], [7.07, 1.49, 7.34], [9.43, 10.92, 13.95], [12.98, 11.26, 5.17], [11.4, 3.06, 4.41], [7.69, 8.03, 8.83], [4.78, 13.25, 2.11], [9.23, 2.16, 1.89], [12.78, 2.85, 1.16], [2.15, 13.64, 5.18], [10.64, 6.71, 4.69], [3.13, 3.05, 7.21], [10.94, 6.05, 10.23]], "Si": [[3.23, 14.07, 0.66], [3.05, 13.46, 12.64], [13.06, 1.5, 4.58], [14.34, 3.19, 14.32], [9.19, 1.12, 14.67], [4.09, 6.81, 12.06], [9.68, 13.18, 5.58], [14.46, 3.76, 2.44], [0.33, 2.99, 11.52], [5.72, 5.84, 4.14], [6.39, 7.52, 10.64]]}}, "density": {"method": "The volume that VASP's r²SCAN+rVV10 gave after the learned potential's quench.", "known_error": "It was about 4% under the measured density in 32 chalcogenide glasses and films.", "g_per_cm3": 3.71}, "thermal_conductivity": {"method": "Calculated by the harmonic theory of Allen and Feldman, in r²SCAN+rVV10 without spin, by our plane-wave PAW DFT code. That relaxed the cell's atoms again at its volume, to 0.003 eV/Å, and found its force constants by perturbation theory, at 300 eV and Γ. They were interpolated to 4×4×4 wavevectors, with the long-ranged forces of the Born charges. A mode's diffusivity sums its couplings to the others by the heat flux, and we gave that sum's delta function a Gaussian's standard deviation of 0.43 meV, which is four spacings of the lower half of the modes. The modes have Bose–Einstein statistics, and the structure is frozen at every temperature. Anharmonicity, the long free paths of sound waves, any electrons' heat and a film's interfaces are left out.", "known_error": "It usually reads low, and it failed its check on changes. For about 35 chalcogenide glasses and films at room temperature, it gave a median of about 0.75 of the measured value, and 0.6 to 1.15 for eight in ten. Most bulk selenides read about 0.7, as did Ge₂Sb₂Te₅, the best-measured film, while one laboratory's films and two Te-rich glasses mostly read high. It followed the changes among bulk Ge–Ga–Se glasses, but among like tellurides it did worse than assuming none. Other temperatures are unchecked, and many such glasses soften or crystallise below 600 K.", "cautions": ["Some of these results are doubtful; see the notes after them."], "at_300_k_w_per_m_k": 0.162, "along_x_y_and_z_at_300_k_w_per_m_k": [0.121, 0.115, 0.252], "by_temperature_w_per_m_k": {"100 K": 0.142, "150 K": 0.153, "200 K": 0.158, "250 K": 0.161, "300 K": 0.162, "400 K": 0.164, "500 K": 0.165, "600 K": 0.165}, "notes_on_the_results": {"cautions": ["In this cell, some interpolated modes away from Γ are imaginary, and are left out."]}}, "dielectric_response": {"method": "Perturbation theory in r²SCAN+rVV10 by our DFT code, on one shifted k-point, with the ions' part from the harmonic modes at Γ. One soft mode can dominate that part in a cell.", "known_error": "These weren't checked against measurements, and defect levels in a quenched cell's gap can inflate them. In 99 chalcogenide cells the electronic constant was a median 6% above that of a method in VASP, and the static one 9%. In this cell, the program warned that the k-points may be too few for this response.", "electronic_dielectric_constant": 5.7, "static_dielectric_constant": 8.99, "mean_born_charges_e": {"Ge": 2.09, "Se": -1.19, "Si": 2.16}}, "run_times": ["r²SCAN+rVV10 relaxation, perturbation theory with a field and Allen–Feldman sums in our DFT code (100 atoms): 1,125 s on 16 vCPUs (AMD EPYC)."]}